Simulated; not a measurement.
{"formula": "Pm6IrO12", "space_group": "R-3", "property": "band gap", "method": {"name": "HSE06, without phonons or spin–orbit coupling", "program": "our DFT code", "known_error": "In our one test on a magnet of a 4d or 5d metal HSE06's gap was about 2 eV wider than the measured one, and in 44 magnetic insulators of 3d metals it missed by 0.7 eV on average."}, "notes": ["Whether the gap is direct is judged in the zone of the magnetic cell, which is twice as large as the crystal's primitive cell and folds its bands.", "Real 4f levels can lie within the gap, and absorb light below it.", "Spin–orbit coupling, which is left out, may change this gap.", "The remaining notes are on the crystal's structure and ground state.", "Pm is calculated as trivalent, with its 4f electrons held in the core, so their moment and levels are left out. Its PAW file is pslibrary's, regenerated with an added f projector that was set by agreement with VASP.", "The ground state's values with spin–orbit coupling are our DFT code's without it, plus the changes that VASP finds in r²SCAN, since our DFT code can't add it with our PAW files that hold 4f electrons in the core.", "The magnetic orders were compared without spin–orbit coupling, which is strong on Ir, and can change which is lowest.", "r²SCAN can choose the wrong magnetic order, or give one to a crystal that really has none."], "caution": "The crystal's structure or ground state is in some doubt; see the notes after the results.", "values": {"band_gap_eV": 2.14, "gap_type": "indirect, but nearly direct", "least_direct_gap_eV": 2.15, "band_gap_with_spin_orbit_eV": null}, "structure": {"cell": {"a": 10.06, "c": 9.643}, "sites": [["Pm", "18f", 0.0461, 0.2567, 0.6451], ["Ir", "3a", 0, 0, 0], ["O", "18f", 0.0366, 0.226, 0.4033], ["O", "18f", 0.0425, 0.1817, 0.892]], "relaxed_in": "r²SCAN", "starting_structure": "a calculated one from the Alexandria database"}, "ground_state": {"method": "r²SCAN", "program": "our DFT code", "energy_above_hull_meV_per_atom": 0, "band_gap_eV": 1.09, "band_gap_with_spin_orbit_eV": 0.92, "magnetic_order_without_4f_moments": "antiferromagnetic"}, "notes_on_the_results": {"notes": ["HSE06 with spin–orbit coupling isn't set up here for magnets. The change that the coupling makes in VASP's r²SCAN would leave a gap of 1.96 eV, but what it does to this partly filled shell there needn't hold in HSE06.", "The remaining notes are on the crystal's structure and ground state.", "The ground state's band edges weren't searched for again with spin–orbit coupling, so its gap with that may be too wide."]}, "run_times": {"this_property": ["Our DFT code, HSE06 single point with band energies (38 atoms, 18 k-points, bands at 8 k-points, spin-polarised): 32 min on 32 vCPUs (Intel Xeon)."]}}